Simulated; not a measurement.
{"formula": "AuTaF6", "space_group": "R-3", "property": "relaxed structure and formation energy", "method": {"name": "r²SCAN", "program": "our DFT code", "known_error": "On oxides and halides in our tests, it missed measured formation enthalpies by 0.07 eV per atom and volumes by 1% on average. Its competing phases and elements may have used any of our builds. Put on one zero, their energies agreed within 0.13 meV per atom in nine of ten, but about one magnetic run in fifty ended in another state."}, "notes": ["The values with spin–orbit coupling rest on a further run, with no atom moved. All the others leave it out. In our tests on six compounds, our DFT code and VASP differed by 0.01 eV per atom on average in the coupling's effect on the formation energy.", "The hull is built from a list of measured and predicted phases of these elements, in the same method. Most of those were relaxed by a learned potential and then loosely by DFT, which in a few left the potential's cell as it was.", "In our tests the cohesive energies of 22 transition metals missed by 0.4 eV per atom on average, and a compound carries its elements' errors in proportion.", "The formation energy is relative to fcc Au, bcc Ta and F₂ molecules.", "In our tests on compounds of Rh, Ir, Pd, Pt or Au with oxygen or a halogen, the gap in r²SCAN was typically 30 to 50% narrower than HSE06's, which may itself be too wide.", "With spin–orbit coupling a gap in r²SCAN is usually too narrow, so it needn't be nearer the real one than the gap without."], "caution": "Some of these results are doubtful; see the notes after them.", "values": {"formation_energy_eV_per_atom": -2.692, "energy_above_hull_meV_per_atom": 104, "cohesive_energy_eV_per_atom": 4.77, "band_gap_eV": 2.19, "gap_is_direct": false, "least_direct_gap_eV": 2.45, "density_g_per_cm3": 6.26, "volume_Å3_per_atom": 16.32, "magnetic_order": "none", "formation_energy_with_spin_orbit_eV_per_atom": -2.67, "band_gap_with_spin_orbit_eV": 1.8, "least_direct_gap_with_spin_orbit_eV": 2.01, "dimensions_of_bonding": 3, "is_polar": false, "nearest_neighbours_Å": {"Ta–F": 1.91, "Au–F": 2.49}, "neighbours": {"Au": "6 F at 2.49 Å", "Ta": "6 F at 1.91 Å [TaF₆ octahedron]", "F": "1 Ta at 1.91 Å and 1 Au at 2.49 Å (Ta–F–Au 139°)"}, "lowest_mixture_of_other_formulas": [{"formula": "TaF5", "space_group": "C2/m", "share_of_atoms": 0.75, "formation_energy_eV_per_atom": -3.468, "structure_is_from": "the Materials Project"}, {"formula": "Au3F8", "space_group": "P2_1/c", "share_of_atoms": 0.172, "formation_energy_eV_per_atom": -1.132, "structure_is_from": "the Materials Project"}, {"formula": "Au", "share_of_atoms": 0.078}], "energy_above_that_mixture_meV_per_atom": 104}, "structure": {"cell": {"a": 5.107, "c": 17.335}, "sites": [["Au", "3a", 0, 0, 0], ["Ta", "3b", 0, 0, 0.5], ["F", "18f", 0.0084, 0.3076, 0.5644]], "relaxed_in": "r²SCAN", "before_relaxation": {"source": "a calculated one from the Alexandria database", "space_group": "R-3", "cell": {"a": 5.56, "c": 16.129}, "sites": [["Au", "3a", 0, 0, 0], ["Ta", "3b", 0, 0, 0.5], ["F", "18f", 0.007, 0.2863, 0.5693]]}}, "notes_on_the_results": {"notes": ["DFT reaches this structure both by itself and after a learned potential has taken the relaxation's first steps. No distortion of lower symmetry was looked for, except any that an order of spins or orbitals brings, so the crystal may be unstable against one.", "In a separate calculation of its elastic constants at 0 K, a strain lowered the structure's energy, so it came out mechanically unstable. These values are for it undistorted.", "Through its 6 F, Au shares corners with 6 Ta. Through its 6 F, Ta shares corners with 6 Au.", "Another structure of this formula, one built by analogy with a form of AgTaF₆, in space group P4_2/mcm, lies 6 meV per atom below the crystal. That structure has a formation energy of −2.697 eV per atom and 15.1 Å³ per atom, and is listed with 16 atoms in its primitive cell. On its own mesh of k-points, that structure's gap is 2.1 eV in r²SCAN.", "No moments survive from a start with parallel spins.", "The band gap is indirect, from the zone-boundary point k = (0.5, 0, 0.5) to Γ. The least direct gap lies at Γ. Here k is in the reciprocal axes of the conventional cell."]}, "run_times": {"relaxation_and_ground_state": ["The learned potential PET-MAD, first guess at the structure, which DFT may not use (8 atoms): 11 s on 4 vCPUs (Intel Xeon).", "Our DFT code, r²SCAN single point, 3 runs (8 atoms): from 5 s (4×4×4 k-mesh) to 8 s (4×4×4 k-mesh, spin-polarised) on 4 vCPUs (AMD EPYC), summing to 19 s.", "Our DFT code, r²SCAN relaxation, 3 runs (8 atoms): from 8 s (50 k-points, 7 steps) to 9 s (81 k-points, 8 steps) on 4 vCPUs (AMD EPYC), summing to 25 s.", "Our DFT code, r²SCAN relaxation (8 atoms, 320 k-points, 2 steps): 6 s on 16 vCPUs (AMD EPYC).", "Our DFT code, r²SCAN single point with band energies, 2 runs (8 atoms, 81 k-points): 7 s (bands at 25 k-points) and 10 s (bands at 90 k-points) on 4 vCPUs (AMD EPYC).", "Our DFT code, r²SCAN+SOC single point with band energies (8 atoms, 4×4×4 k-mesh, bands at 9 k-points): 9 s on 4 vCPUs (AMD EPYC).", "Our DFT code, r²SCAN+SOC single point with band energies (8 atoms, 4×4×4 k-mesh, with a search for the band edges over many further k-points): 6 s on 16 vCPUs (AMD EPYC).", "Together these used 8.6 vCPU-minutes."]}}